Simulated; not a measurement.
{"formula": "Mn2VF6", "space_group": "P4_2/mnm", "property": "Bader charges", "method": {"name": "r²SCAN+U (U = 1.7 eV on Mn and 1 eV on V), with Bader's analysis of the density", "program": "our DFT code", "known_error": "In our tests on over 100 crystals, our DFT code's and VASP's mean charges of an element differed by 0.01 e in the median, and by about 0.3 e at most, in perchlorates, where our DFT code's match a calculation with all the electrons."}, "notes": ["A Bader charge is not an oxidation state: in a salt it's usually smaller, and in an alloy it also counts how the atoms share the space.", "Our own script averages the atoms' charges, and gives any maximum of the density on a bond between two like atoms of a non-metal or metalloid to those atoms.", "The remaining notes are on the crystal's structure and ground state.", "In our tests on five chlorides and bromides, the gap in r²SCAN with a U was up to 1.5 eV too narrow. We have tested no fluoride, whose gap may be several eV too narrow.", "r²SCAN+U can choose the wrong magnetic order, or give one to a crystal that really has none."], "structure": {"cell": {"a": 4.859, "c": 9.896}, "sites": [["Mn", "4e", 0, 0, 0.3339], ["V", "2a", 0, 0, 0], ["F", "4f", 0.3031, 0.3031, 0], ["F", "8j", 0.3069, 0.3069, 0.3354]], "relaxed_in": "r²SCAN+U (U = 1.7 eV on Mn and 1 eV on V)", "starting_structure": "a calculated one from the Alexandria database"}, "values": {"mean_charges_e": {"Mn": 1.66, "V": 1.63, "F": -0.83}, "mean_basin_volumes_Å3": {"Mn": 10.1, "V": 10.7, "F": 14.3}}, "ground_state": {"method": "r²SCAN+U", "program": "our DFT code", "energy_above_hull_meV_per_atom": 2, "magnetic_order": "antiferromagnetic"}, "run_times": {"this_property": ["Our DFT code, r²SCAN+U single point with Bader charges (18 atoms, 192 k-points, spin-polarised): 28 s on 16 vCPUs (AMD EPYC)."]}}